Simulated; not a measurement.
{"formula": "Rb2Mg3NbF12", "space_group": "R-3m", "property": "relaxed structure and formation energy", "method": {"name": "r²SCAN", "program": "dft", "known_error": "On oxides and halides in our tests, it missed measured formation enthalpies by 0.07 eV per atom and volumes by 1% on average. Its competing phases and elements may have used any of our builds. Put on one zero, their energies agreed within 0.13 meV per atom in nine of ten, but about one magnetic run in fifty ended in another state."}, "notes": ["A learned potential took the relaxation's first steps, and DFT finished it. No distortion of lower symmetry was looked for, except any that an order of spins or orbitals brings, so the crystal may be unstable against one.", "The hull is built from a list of measured and predicted phases of these elements, in the same method. Most of those were relaxed by a learned potential and then loosely by DFT, which in a few left the potential's cell as it was.", "In our tests the cohesive energies of 22 transition metals missed by 0.4 eV per atom on average, and a compound carries its elements' errors in proportion.", "A label such as F1 counts that element's sites, in the structure's order.", "The formation energy is relative to bcc Rb, hcp Mg, bcc Nb and F₂ molecules.", "Our list of phases has no other structure of this formula, so none was compared.", "r²SCAN can choose the wrong magnetic order, or give one to a crystal that really has none."], "caution": "Some of these results are doubtful; see the notes after them.", "values": {"formation_energy_eV_per_atom": -3.497, "energy_above_hull_meV_per_atom": 59, "cohesive_energy_eV_per_atom": 4.81, "band_gap_eV": 1.1, "gap_is_direct": true, "least_direct_gap_eV": 1.1, "density_g_per_cm3": 3.36, "volume_Å3_per_atom": 15.5, "magnetic_order": "ferromagnetic", "kind_of_order_is_decided_in_this_method": false, "net_moment_μB_per_formula_unit": 1.0, "dimensions_of_bonding": 3, "is_polar": false, "nearest_neighbours_Å": {"Mg–F": 1.93, "Nb–F": 1.98, "Rb–F": 2.98}, "neighbours": {"Rb": "9 F (3 at 2.98, 3 at 3.29 and 3 at 3.37 Å) [6 more F at 3.67 Å]", "Mg": "6 F (4 at 1.93 and 2 at 2.07 Å) [MgF₆ octahedron, angles 86 to 94°]", "Nb": "6 F at 1.98 Å [NbF₆ octahedron, angles 83 to 97°]", "F1": "2 Mg at 1.93 Å (141° apart) and 2 Rb at 2.98 and 3.29 Å", "F2": "1 Nb at 1.98 Å, 1 Mg at 2.07 Å and 1 Rb at 3.37 Å"}, "shortest_distances_of_other_pairs_Å": {"Rb–Rb": 3.55, "Mg–Mg": 3.64, "Mg–Nb": 3.69}, "lowest_mixture_of_other_formulas": [{"formula": "MgF2", "space_group": "P4_2/mnm", "share_of_atoms": 0.417, "formation_energy_eV_per_atom": -3.835, "structure_is_from": "the Materials Project"}, {"formula": "Rb2NbF7", "space_group": "P2_1/c", "share_of_atoms": 0.347, "formation_energy_eV_per_atom": -3.376, "structure_is_by_analogy": true}, {"formula": "RbMgF3", "space_group": "Pm-3m", "share_of_atoms": 0.139, "formation_energy_eV_per_atom": -3.541, "structure_is_from": "the Materials Project"}, {"formula": "Rb2Nb3F9", "space_group": "C2/m", "share_of_atoms": 0.097, "formation_energy_eV_per_atom": -3.029, "structure_is_from": "Alexandria"}], "energy_above_that_mixture_meV_per_atom": 59}, "structure": {"cell": {"a": 7.288, "c": 18.198}, "sites": [["Rb", "6c", 0, 0, 0.4024], ["Mg", "9d", 0.5, 0, 0.5], ["Nb", "3a", 0, 0, 0], ["F", "18h", 0.1296, 0.8704, 0.182], ["F", "18h", 0.1354, 0.8646, 0.9448]], "relaxed_in": "r²SCAN", "before_relaxation": {"source": "a calculated one from the Alexandria database", "space_group": "R-3m", "cell": {"a": 7.388, "c": 18.62}, "sites": [["Rb", "6c", 0, 0, 0.4017], ["Mg", "9d", 0.5, 0, 0.5], ["Nb", "3a", 0, 0, 0], ["F", "18h", 0.1295, 0.8705, 0.1825], ["F", "18h", 0.1353, 0.8647, 0.9448]]}}, "notes_on_the_results": {"notes": ["Through its 6 F, Mg shares corners with 4 Mg (Mg–F–Mg 141°) and 2 Nb. Through its 6 F, Nb shares corners with 6 Mg. That count leaves out Rb.", "The magnetic order is undecided, since the lowest states are too close to rank with confidence. The spins lie 7.3 Å or more apart and hardly couple, so they would be paramagnetic at all but the lowest temperatures.", "The band gap is direct, at the zone-boundary point k = (0, 0.5, 1). Both edges of the gap belong to the majority spin. Here k is in the reciprocal axes of the conventional cell.", "Without a U, the gap in r²SCAN of a compound with moments on an open d shell can be several times too narrow."]}, "run_times": {"relaxation_and_ground_state": ["The learned potential PET-MAD, first guess at the structure, which DFT may not use (18 atoms): 9 s on 4 vCPUs (AMD EPYC).", "r²SCAN single point, 5 runs: from 7 s (18 atoms, 3×3×3 k-mesh, light settings) to 22 s (18 atoms, 50 k-points, spin-polarised) on 4 vCPUs (Intel Xeon), summing to 73 s.", "r²SCAN single point, 5 runs (spin-polarised): from 8 s (18 atoms, 5×5×5 k-mesh) to 32 s (36 atoms, 100 k-points) on 16 vCPUs (Intel Xeon), summing to 82 s.", "r²SCAN relaxation (18 atoms, 4×4×4 k-mesh, spin-polarised, 5 steps): 8 s on 16 vCPUs (AMD EPYC).", "r²SCAN single point with band energies, 2 runs (18 atoms, 200 k-points, spin-polarised): 15 s (bands at 13 k-points) and 22 s (bands at 33 k-points) on 16 vCPUs (Intel Xeon).", "Together these used 39 vCPU-minutes."]}}